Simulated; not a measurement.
{"formula": "Pt5Ag4", "space_group": "I4/mmm", "property": "optical response and colour of a metal", "method": {"name": "r²SCAN", "program": "dft", "known_error": "In our tests on 21 metals, its reflectance near 633 nm missed the measured one by 4 percentage points in the median, but by 19 to 28 in copper, TiN and AuAl₂, and in an earlier test by 38 in VN."}, "notes": ["The spectrum is that of independent particles, without local fields or spin–orbit coupling. The free electrons' damping isn't calculated, but taken as 0.1 eV. The transitions between bands are smeared by 0.1 eV, and their lifetimes, which would smooth peaks and dips, are left out.", "A reflectance is a flat surface's at normal incidence, and the colour is that of its mirror reflection in daylight. They and ε are means over polarisations. The film is free-standing and has that mean ε, and the sunlight is AM1.5G. The sphere is far smaller than the wavelength, and a value for a range is a mean over photon energy.", "r²SCAN puts the filled d bands of Ag too high, so any transitions from them begin too low, in a true metal by some tenths of an eV.", "The lowest plasmon is taken as the first energy at which ε₁ rises through zero with an ε₂ under 2, or under 5 if that zero is sharp. The strongest peak of energy loss can lie far higher. Over 8 eV ε₁ often grazes zero, so the plasmon can be many eV wide, and another zero could have counted. Its energy hasn't been tested against measurement."], "values": {"unscreened_plasma_energy_of_free_electrons_eV": 5.18, "least_unscreened_plasma_energy_over_polarisations_eV": 4.84, "polarisation_of_plasmon_and_onset": "along c", "lowest_plasmon_eV": 22.98, "interband_onset_eV": null, "reflectance_percent": {"450 nm": 58, "550 nm": 65, "633 nm": 69, "650 nm": 70}, "permittivity_at_633_nm": {"ε1": -13, "ε2": 17}, "interband_ε2": {"0.5 eV": 138, "0.75 eV": 78, "1 eV": 47, "1.25 eV": 36, "1.5 eV": 26, "2 eV": 16, "3 eV": 10, "5 eV": 5.0}, "plasmonic_quality_−ε1/ε2_at_633_nm": 0.79, "colour_CIELAB": {"L*": 85, "a*": 1, "b*": 6, "C*": 7}, "sunlight_absorbed_by_an_opaque_piece_percent": 28, "daylight_through_a_10_nm_film_percent": 27, "width_of_hyperbolic_range_eV": 0.0, "absorption_of_a_small_sphere_in_water_um2_per_um3": {"400 to 700 nm": 18, "700 to 1350 nm": 3.2}, "mean_interband_ε2_from_800_to_2500_nm": 58}, "structure": {"cell": {"a": 8.555, "c": 3.928}, "sites": [["Pt", "2a", 0, 0, 0], ["Pt", "8h", 0.3344, 0.3344, 0], ["Ag", "8i", 0.3322, 0, 0]], "relaxed_in": "r²SCAN", "starting_structure": "a calculated one from the Alexandria database"}, "ground_state": {"method": "r²SCAN", "program": "dft", "energy_above_hull_meV_per_atom": 73, "magnetic_order": "none"}, "notes_on_the_results": {"notes": ["The free electrons' plasma energy is 5.18 eV (4.8 across c and 5.8 along c). The plasmon is given for light polarised along c, where the crystal conducts best. That polarisation's ε₁ first rises through zero at 7.04 eV, but with an ε₂ of 3.5 that is too damped to count as a plasmon. With such a loss a zero counts only if its width is under a fifth of its energy, and this one's width is 4.36 eV. The lowest zero that is sharp, or has little loss, is the plasmon at 22.98 eV.", "For light polarised along c, the ε₂ of the transitions between bands is already over 1 at 0.3 eV, the lowest energy that is looked at, so no onset is given. A clear window, in which it stays under 1 just above the plasmon, is looked for only where the plasmon lies under 5 eV.", "At 633 nm, depending on the polarisation, it reflects 67% across c and 74% along c, a contrast of 8 points by the unrounded values.", "The absorption of a small sphere of it in water has no strong, clear peak between 0.5 and 5 eV, but rises to 91 μm² per μm³ by 5 eV. The sphere's plasmon needs ε₁ near −3.5 and a small ε₂.", "From 6.63 eV to 7.04 eV, ε₁ is negative for one polarisation and positive for another. But to count as hyperbolic it has to be larger in size than ε₂ in both, and no such range is 0.05 eV wide. Within that stretch it comes nearest at 6.96 eV, where ε is 0.13 + 3.5i across c and −0.08 + 3.6i along c.", "The remaining notes are on the crystal's structure and ground state.", "Spin–orbit coupling takes the ground state's density of states at the Fermi level from 0.44 to 0.55 per eV per atom."]}, "run_times": {"this_property": ["r²SCAN single point with independent-particle optics (9 atoms, 375 k-points, 155 bands, k·p interpolation between the k-points): 3.2 min on 4 vCPUs (Intel Xeon)."]}}